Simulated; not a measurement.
{"formula": "TlInTe2", "space_group": "I4/mcm", "property": "relaxed structure and ground state", "method": {"name": "r²SCAN+D4", "program": "dft", "in_general": "The crystal is relaxed with density functional theory in a plane-wave PAW code, using r²SCAN+D4, with spin. That is r²SCAN, a meta-GGA functional, with the D4 correction for dispersion forces. DFT starts from a learned potential's guess (PET-MAD or PET-OMat) where that lies near the starting structure, and from the starting structure too where the guess goes far. A few collinear magnetic orders are tried wherever a moment survives, and the relaxation keeps the starting symmetry unless such an order lowers it. All this is at 0 K, for perfectly ordered crystals, without zero-point energy, spin–orbit coupling or a Hubbard U. D4 adds an attraction between pairs of atoms, whose strength goes by their elements, their numbers of neighbours and their estimated charges, and a term for triples. For many elements the pairs' strength can change abruptly with the number of neighbours, which put steps of up to 40 meV per atom in the energies of their measured crystals as we scaled the cells. Such steps turned up with Be, Na, Mg, K, Ca, Cr, Mn, Fe, Co, Ni, Rb, Sr, Tc, Ru, Pd, In, Sn, Cs, Ba, Eu, Re, Os, Tl and Pb, though seldom with some of them. Smaller ones, of up to about 7 meV per atom, also turned up with some of the other elements, most often Mo and W.", "caveats": ["Spin–orbit coupling, which is left out, may narrow or close this gap. In our tests on 202 insulators with thallium, pooled over methods from PBE and r²SCAN to hybrids and G₀W₀, it took 0.15 eV off the gap in the median, and up to 1.0."]}, "notes": ["The dispersion term of r²SCAN+D4 can change abruptly with an atom's number of neighbours. As we scaled measured crystals' cells, this put steps of up to 8 meV per atom in the energies of some with In, and of up to 13 meV per atom in the energies of some with Tl. We didn't check this crystal or its elements' references for such a step. One could make its cell and energy wrong."], "values": {"volume_Å3_per_atom": 33.74, "density_g_per_cm3": 7.07, "formation_energy_eV_per_atom": -0.494, "band_gap_eV": 0.87, "least_direct_gap_eV": 1.05, "magnetic_order": "none"}, "structure": {"cell": {"a": 8.612, "c": 7.278}, "sites": [["Tl", "4a", 0, 0, 0.25], ["In", "4b", 0, 0.5, 0.25], ["Te", "8h", 0.1778, 0.6778, 0]], "relaxed_in": "r²SCAN+D4", "starting_structure": "a measured one from the Crystallography Open Database", "before_relaxation": {"space_group": "I4/mcm", "cell": {"a": 8.478, "c": 7.185}, "sites": [["Tl", "4a", 0, 0, 0.25], ["In", "4b", 0, 0.5, 0.25], ["Te", "8h", 0.18, 0.68, 0]]}}, "measured": ["Measured at an unlisted temperature: a = 8.478 Å and c = 7.185 Å (Banys et al., Materials Letters 9, 269, 1990; COD 1537729). The relaxed volume is 4.5% larger. In the measured cell, the relaxed fractional coordinates put every atom within 0.03 Å of its measured place."], "notes_on_the_results": {"notes": ["Relaxed TlInTe₂: space group I4/mcm, 8 atoms in the primitive cell, 33.74 Å³ per atom, 7.07 g/cm³", "Neighbours: Tl has 2 Tl at 3.64 Å and 8 Te at 3.65 Å. In has 4 Te at 2.83 Å [InTe₄ tetrahedron, angles 100 to 114°]. Te has 2 In at 2.83 Å (80° apart) and 4 Tl at 3.65 Å. The shortest In–In distance is 3.64 Å.", "Formation energy: −0.494 eV per atom, from hcp Tl (space group P6_3/mmc), fcc In (space group Fm-3m, not its usual form) and trigonal Te (space group P3_121).", "Magnetism: no moments survive from a start with parallel spins.", "Band gap (r²SCAN+D4): 0.87 eV, indirect, from the zone-boundary point k = (1, 0, 0) to a point near k = (0.5, 0.5, 0.25). The least direct gap is 1.05 eV, at a point near k = (1, 0, 0.1). Spin–orbit coupling, which is left out, may narrow or close this gap. In our tests on 202 insulators with thallium, pooled over methods from PBE and r²SCAN to hybrids and G₀W₀, it took 0.15 eV off the gap in the median, and up to 1.0. Here k is in the reciprocal axes of the conventional cell."]}, "run_times": {"this_calculation": ["r²SCAN+D4 single point (8 atoms, 32 k-points, spin-polarised): 26 s on 4 vCPUs (Intel Xeon).", "r²SCAN+D4 relaxation, 2 runs (8 atoms): 37 s (32 k-points, 7 steps) and 74 s (144 k-points, 6 steps) on 4 vCPUs (Intel Xeon).", "r²SCAN+D4 single point with band energies, 3 runs (8 atoms, 32 k-points): from 8 s (bands at 36 k-points) to 16 s (bands at 23 k-points) on 4 vCPUs (AMD EPYC), summing to 35 s.", "Together these used 11 vCPU-minutes."]}}